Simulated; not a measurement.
{"formula": "Ce3ONSe2", "space_group": "C2/m", "property": "band gap", "method": {"name": "HSE06, without phonons or spin–orbit coupling", "program": "dft", "known_error": "We have no test on such magnets, and in our tests on 44 magnetic insulators of 3d metals HSE06 missed the measured gap by 0.7 eV on average."}, "notes": ["The least direct gap is taken within one spin.", "Coordinates of k are in the reciprocal axes of the conventional cell.", "The remaining notes are on the crystal's structure and ground state.", "r²SCAN leaves the 4f electron of trivalent Ce at the Fermi level, which can make an insulator a metal. A partly filled 4f shell has several states in r²SCAN, and a calculation can end in one that is up to 0.1 eV per atom above the lowest.", "r²SCAN can choose the wrong magnetic order, or give one to a crystal that really has none."], "caution": "The crystal's structure or ground state is in some doubt; see the notes after the results.", "values": {"band_gap_eV": 1.49, "gap_type": "indirect", "valence_top_at": "Γ", "conduction_bottom_at": "zone-boundary point k = (1, 0, 0)", "least_direct_gap_eV": 1.54, "least_direct_gap_at": "zone-boundary point k = (1, 0, 0)"}, "structure": {"cell": {"a": 15.909, "b": 4.089, "c": 9.806, "beta": 91.86}, "sites": [["Ce", "4i", 0.0222, 0, 0.2779], ["Ce", "4i", 0.2116, 0, 0.6729], ["Ce", "4i", 0.3869, 0, 0.0437], ["O", "4i", 0.4764, 0, 0.8506], ["N", "4i", 0.1098, 0, 0.8215], ["Se", "4i", 0.2015, 0, 0.1581], ["Se", "4i", 0.384, 0, 0.4981]], "relaxed_in": "r²SCAN", "starting_structure": "a guess, made by putting other elements into another crystal's structure, and relaxing or resizing it with learned potentials"}, "ground_state": {"method": "r²SCAN", "program": "dft", "energy_above_hull_meV_per_atom": 2, "band_gap_eV": 0.1, "magnetic_order": "ferromagnetic", "kind_of_order_is_decided_in_this_method": false}, "notes_on_the_results": {"notes": ["Both edges belong to the majority spin.", "The remaining notes are on the crystal's structure and ground state.", "One structure of this formula that might lie lower, Ce₃ONSe₂ (from the Materials Project, space group Cm, with 21 atoms in its primitive cell), went uncalculated, so the energy above the hull may be too low.", "The magnetic order is undecided, since an order that lay near or below parallel spins in rougher runs has no final run on this structure.", "A distortion to a lower symmetry shifts atoms by up to 0.01 Å, which is averaged out in the structure that is given."]}, "run_times": {"this_property": ["HSE06 single point with band energies (14 atoms, 24 k-points, bands at 8 k-points, spin-polarised): 70 min on 16 vCPUs (Intel Xeon)."]}}